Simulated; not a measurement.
{"material": "amorphous SiO₂/largely crystalline HfO₂ with an oxide layer of 50% Ca and 50% Ga", "family": "dipole layers between amorphous silica and largely crystalline hafnia", "design": {"dopant": "Ca", "codopant": "Ga", "share": 50}, "added_cations_1e14_per_cm2": {"Ca": 3.63, "Ga": 3.63}, "method": "Learned potentials made this structure. NEP89 quenched the two films, and PET-MAD relaxed them, and then, with every mass set to 25 u, melted the middle of the stack at 5000 K, held it at 3200 K for 4.5 ps, cooled it to 1400 K in 9 ps and then to 100 K, and relaxed it. r²SCAN at 500 eV (PAW, Γ point, dipole correction) then relaxed it for up to 12 steps, towards 0.12 eV/Å. Atoms tagged 0 stayed where the potentials put them, and those tagged 2 moved as one body. The undoped stacks' and crystalline oxides' values were calculated beforehand in the DFT code, with the same PAW files. A threshold shift is the vacuum step of a blank, which is the same stack with a layer of HfO₂, less this stack's.", "check_against_measurements": "This method missed its check: for six elements, differences between mean shifts were 0.32 V off, where 0.25 was allowed and predicting no change gives 0.44. That supports a large change's direction, and not its size. The other quantities are unchecked. No measured shift was compared for Ca. No measured shift was compared for Ga.", "limits": "There is no silicon channel, gate metal or fixed charge, and the layer was put at the interface by hand. The potentials have no explicit long-range electrostatics. PET-MAD's energies favour large dipoles more than r²SCAN's do, so it probably exaggerates differences between layers. The slab's free faces can set its gap. The melt's height is fixed by an assumed volume for each oxide, which the added thickness mostly repeats.", "note": "This is one small glass. Its step scatters from glass to glass by 0.6 to 1.2 V, depending on the layer, so only the mean of many is a prediction. A state's shares are as the DFT code divides it among the atoms, and another division would give other shares.", "zero_of_the_shifts": "The blank only adds HfO₂ to HfO₂, which should shift nothing, yet its vacuum step lies 0.26 ± 0.05 V from that of the stack with no layer, for an unknown cause. So the zero of these shifts is unsure by about that much, and those from the blank were mostly more negative than the measured ones.", "threshold_shift_of_all_cells_V": {"mean": -0.454, "standard_error": 0.081, "cells": 127, "mean_from_the_stack_with_no_layer": -0.193}, "r2SCAN": {"vacuum_step_hafnia_less_silica_eV": -0.23, "slab_gap_eV": 1.47, "highest_filled_state_shares": {"Si": 0.0, "O": 0.96, "Hf": 0.04, "Ga": 0.0, "Ca": 0.0}, "lowest_empty_state_shares": {"Si": 0.59, "O": 0.41, "Hf": 0.0, "Ga": 0.0, "Ca": 0.0}, "threshold_shift_V": -1.163, "largest_force_left_eV_per_angstrom": 0.091, "dopants": {"Ca": {"effective_coordination_number": 5.71, "oxygen_bond_angstrom": 2.376, "share_of_its_oxygens_on_Si": 0.5, "share_of_its_oxygens_on_Hf": 0.7}, "Ga": {"effective_coordination_number": 4.28, "oxygen_bond_angstrom": 1.883, "share_of_its_oxygens_on_Si": 0.47, "share_of_its_oxygens_on_Hf": 0.59}}, "Si_O_Si_bridges": 39, "oxygens_on_one_Si": 17, "O_O_bonds": 0}, "structure_from_the_learned_potentials": {"cell_angstrom": [10.5, 10.5, 29.0], "elements": "Si O O O O O O O O O Si Si O Si O O O O O Si O O Si Si Si O O Si O O O O O Si Si Si Si O O O Si O Si O O Si O Si O O O O O O O Si Si O O Si O Si Si O O Si O O O O O Si Hf Hf O Hf Hf O O O Hf O Hf O O O O O O O O O O O Hf Hf O O O O O O O O O O O Hf O O O Hf O Hf Hf O Hf O O Hf O Hf Hf O O Hf O O Hf O O Hf Hf O Hf O O O Hf O Hf O O Hf Ga O O Ca Ca Ca O Ga O O Ga Ca Ga O O O O O", "tags": "010010000000111110100001100110100011110101010110101010110010011000011110111212122212222222211122112221121221121212111212122211122111212111121221111111111111111111", "positions_angstrom": [[1.001, 0.464, 6.447], [0.468, 9.729, 10.638], [0.733, 9.462, 5.82], [10.414, 1.648, 6.105], [4.824, 1.525, 10.519], [9.079, 9.995, 8.784], [3.467, 5.588, 7.659], [7.79, 6.24, 5.459], [2.524, 7.428, 5.834], [0.857, 7.606, 7.772], [3.625, 1.691, 6.91], [9.263, 5.832, 6.042], [10.11, 4.046, 11.206], [3.653, 1.372, 11.63], [0.704, 8.56, 17.318], [0.045, 7.005, 15.068], [7.998, 7.066, 13.829], [1.061, 4.887, 8.008], [2.561, 2.603, 11.842], [0.24, 6.236, 8.402], [2.949, 3.075, 7.397], [9.174, 3.035, 8.138], [0.988, 7.881, 6.169], [9.564, 7.432, 13.771], [3.168, 5.146, 11.14], [4.939, 6.402, 5.511], [7.831, 2.153, 6.081], [9.46, 2.565, 11.262], [0.168, 6.289, 10.012], [4.55, 7.909, 7.591], [4.441, 4.679, 12.094], [6.599, 3.22, 8.138], [0.977, 0.293, 8.053], [2.572, 4.368, 8.271], [5.227, 9.391, 15.987], [10.467, 0.16, 9.391], [0.26, 5.503, 11.444], [7.303, 9.094, 10.66], [10.41, 6.859, 5.449], [5.268, 8.211, 12.33], [3.802, 6.824, 6.626], [3.582, 3.745, 14.399], [9.294, 2.764, 6.515], [7.916, 3.059, 10.616], [5.089, 1.95, 6.243], [5.805, 8.421, 10.85], [2.99, 4.228, 9.81], [7.906, 3.385, 9.116], [1.747, 5.12, 12.009], [3.947, 0.714, 8.144], [3.979, 1.105, 13.194], [9.305, 6.053, 7.666], [10.138, 1.608, 10.104], [6.349, 5.993, 7.621], [3.306, 6.703, 10.816], [4.375, 5.014, 13.693], [7.565, 9.588, 9.115], [6.233, 4.165, 5.684], [9.874, 8.993, 13.677], [6.339, 5.727, 6.014], [6.504, 0.295, 8.889], [4.951, 0.361, 9.369], [1.535, 9.976, 11.869], [2.498, 0.951, 5.999], [7.126, 8.416, 8.096], [6.422, 2.822, 6.552], [9.533, 4.225, 5.789], [10.126, 6.434, 12.572], [5.848, 7.071, 9.912], [5.681, 5.109, 14.728], [4.767, 9.387, 10.008], [5.906, 7.376, 8.326], [1.55, 2.127, 19.495], [8.742, 2.873, 19.451], [6.435, 10.414, 15.522], [8.758, 6.994, 23.122], [5.235, 8.634, 19.352], [1.755, 8.249, 21.538], [3.494, 9.499, 19.974], [1.758, 0.274, 21.733], [3.507, 9.661, 22.022], [5.257, 8.249, 21.54], [7.386, 5.531, 18.259], [0.01, 5.845, 23.546], [3.507, 3.038, 23.493], [8.758, 5.522, 21.736], [0.008, 8.284, 23.495], [5.256, 2.998, 21.536], [7.003, 3.037, 23.492], [7.007, 8.287, 23.497], [3.509, 0.598, 23.546], [8.593, 1.751, 16.192], [3.654, 4.42, 19.827], [8.657, 9.76, 17.754], [3.508, 4.409, 22.022], [0.008, 9.659, 22.024], [10.032, 1.554, 18.571], [0.362, 4.861, 16.636], [0.008, 3.036, 23.491], [7.006, 0.597, 23.551], [1.758, 2.999, 21.537], [5.521, 4.833, 17.836], [6.936, 1.818, 18.864], [3.508, 5.847, 23.549], [3.716, 7.44, 18.633], [8.757, 8.249, 21.54], [5.259, 0.273, 21.732], [10.443, 2.836, 16.613], [6.702, 7.258, 19.091], [5.256, 5.523, 21.733], [9.131, 1.928, 12.62], [7.007, 9.66, 22.026], [3.2, 5.182, 16.516], [1.759, 6.994, 23.12], [5.196, 3.037, 19.171], [8.052, 6.303, 16.5], [7.286, 0.691, 17.177], [8.756, 0.273, 21.737], [1.722, 2.768, 17.663], [5.258, 1.744, 23.12], [6.963, 9.636, 19.962], [8.757, 1.745, 23.122], [5.257, 6.994, 23.122], [7.006, 5.848, 23.546], [3.606, 1.851, 19.417], [2.272, 2.131, 13.713], [8.724, 3.966, 17.827], [0.008, 0.597, 23.547], [1.759, 1.746, 23.12], [0.082, 3.669, 19.945], [10.416, 9.187, 19.916], [1.785, 8.575, 19.244], [7.006, 4.41, 22.021], [1.634, 0.112, 18.649], [0.008, 4.41, 22.021], [4.942, 2.498, 17.066], [7.063, 4.223, 19.903], [1.277, 6.552, 18.68], [8.541, 8.487, 19.43], [1.76, 5.524, 21.73], [10.234, 6.624, 17.107], [3.504, 8.288, 23.492], [8.757, 2.998, 21.538], [3.001, 5.633, 18.39], [0.024, 10.382, 17.61], [5.401, 9.793, 17.662], [2.063, 8.654, 12.666], [1.458, 9.199, 14.96], [9.268, 0.563, 14.231], [1.581, 5.231, 14.757], [0.791, 3.043, 14.753], [3.539, 7.624, 12.392], [1.16, 0.484, 13.125], [2.748, 0.156, 11.03], [4.702, 4.125, 16.226], [3.351, 0.893, 17.295], [6.846, 6.703, 15.136], [0.553, 0.678, 16.02], [9.128, 6.685, 18.81], [3.486, 6.378, 13.804], [5.594, 7.851, 15.733], [3.684, 9.772, 15.684]]}, "structure_after_r2SCAN": {"cell_angstrom": [10.5, 10.5, 29.0], "elements": "Si O O O O O O O O O Si Si O Si O O O O O Si O O Si Si Si O O Si O O O O O Si Si Si Si O O O Si O Si O O Si O Si O O O O O O O Si Si O O Si O Si Si O O Si O O O O O Si Hf Hf O Hf Hf O O O Hf O Hf O O O O O O O O O O O Hf Hf O O O O O O O O O O O Hf O O O Hf O Hf Hf O Hf O O Hf O Hf Hf O O Hf O O Hf O O Hf Hf O Hf O O O Hf O Hf O O Hf Ga O O Ca Ca Ca O Ga O O Ga Ca Ga O O O O O", "tags": "010010000000111110100001100110100011110101010110101010110010011000011110111212122212222222211122112221121221121212111212122211122111212111121221111111111111111111", "positions_angstrom": [[1.001, 0.464, 6.447], [0.43, 9.654, 10.6], [0.733, 9.462, 5.82], [10.414, 1.648, 6.105], [4.741, 1.465, 10.546], [9.079, 9.995, 8.784], [3.467, 5.588, 7.659], [7.79, 6.24, 5.459], [2.524, 7.428, 5.834], [0.857, 7.606, 7.772], [3.625, 1.691, 6.91], [9.263, 5.832, 6.042], [10.007, 4.072, 10.923], [3.557, 1.264, 11.641], [0.415, 8.323, 17.239], [-0.21, 6.827, 15.004], [7.774, 6.891, 13.762], [1.061, 4.887, 8.008], [2.377, 2.428, 11.806], [0.24, 6.236, 8.402], [2.949, 3.075, 7.397], [9.174, 3.035, 8.138], [0.988, 7.881, 6.169], [9.332, 7.281, 13.711], [3.077, 5.067, 11.133], [4.939, 6.402, 5.511], [7.831, 2.153, 6.081], [9.479, 2.559, 11.19], [0.165, 6.362, 9.997], [4.55, 7.909, 7.591], [4.316, 4.528, 12.079], [6.599, 3.22, 8.138], [0.977, 0.293, 8.053], [2.572, 4.368, 8.271], [4.925, 9.142, 15.928], [10.473, 0.127, 9.38], [0.166, 5.481, 11.367], [7.27, 9.08, 10.655], [10.41, 6.859, 5.449], [5.186, 8.18, 12.308], [3.802, 6.824, 6.626], [3.359, 3.622, 14.35], [9.294, 2.764, 6.515], [7.88, 2.915, 10.584], [5.089, 1.95, 6.243], [5.769, 8.398, 10.846], [2.95, 4.153, 9.802], [7.906, 3.385, 9.116], [1.625, 5.037, 11.952], [3.947, 0.714, 8.144], [3.878, 1.048, 13.209], [9.305, 6.053, 7.666], [10.163, 1.572, 10.075], [6.349, 5.993, 7.621], [3.271, 6.612, 10.803], [4.206, 4.865, 13.671], [7.565, 9.588, 9.115], [6.233, 4.165, 5.684], [9.65, 8.84, 13.612], [6.339, 5.727, 6.014], [6.504, 0.295, 8.889], [4.944, 0.345, 9.37], [1.476, 9.812, 11.856], [2.498, 0.951, 5.999], [7.126, 8.416, 8.096], [6.422, 2.822, 6.552], [9.533, 4.225, 5.789], [9.935, 6.296, 12.514], [5.839, 7.052, 9.907], [5.493, 4.906, 14.699], [4.764, 9.356, 9.962], [5.906, 7.376, 8.326], [1.247, 1.846, 19.463], [8.423, 2.611, 19.374], [6.092, 10.201, 15.461], [8.414, 6.705, 23.046], [4.889, 8.325, 19.28], [1.41, 7.959, 21.462], [3.164, 9.22, 19.893], [1.414, -0.016, 21.656], [3.163, 9.371, 21.945], [4.913, 7.959, 21.464], [7.094, 5.276, 18.196], [-0.334, 5.555, 23.47], [3.163, 2.748, 23.417], [8.413, 5.232, 21.66], [-0.337, 7.995, 23.418], [4.912, 2.709, 21.46], [6.659, 2.747, 23.416], [6.662, 7.998, 23.421], [3.164, 0.308, 23.47], [8.352, 1.503, 16.075], [3.317, 4.149, 19.737], [8.361, 9.491, 17.661], [3.163, 4.12, 21.945], [-0.337, 9.37, 21.948], [9.718, 1.305, 18.485], [0.104, 4.672, 16.567], [-0.336, 2.747, 23.415], [6.662, 0.308, 23.475], [1.414, 2.71, 21.46], [5.262, 4.548, 17.748], [6.626, 1.576, 18.7], [3.164, 5.557, 23.473], [3.357, 7.093, 18.631], [8.412, 7.959, 21.464], [4.915, -0.016, 21.656], [10.184, 2.643, 16.59], [6.38, 6.981, 19.023], [4.912, 5.234, 21.657], [9.3, 2.028, 12.618], [6.663, 9.37, 21.95], [2.913, 5.027, 16.452], [1.415, 6.704, 23.044], [4.871, 2.776, 19.072], [7.794, 6.062, 16.435], [7.038, 0.443, 17.047], [8.412, -0.017, 21.661], [1.423, 2.597, 17.668], [4.914, 1.455, 23.044], [6.61, 9.36, 19.883], [8.413, 1.456, 23.045], [4.913, 6.705, 23.046], [6.662, 5.558, 23.47], [3.292, 1.58, 19.36], [2.106, 1.97, 13.69], [8.47, 3.723, 17.753], [-0.336, 0.308, 23.471], [1.414, 1.457, 23.044], [-0.252, 3.406, 19.879], [10.075, 8.936, 19.842], [1.45, 8.303, 19.203], [6.662, 4.121, 21.945], [1.308, -0.137, 18.607], [-0.336, 4.121, 21.945], [4.512, 2.275, 16.996], [6.746, 3.948, 19.816], [0.891, 6.326, 18.652], [8.198, 8.232, 19.366], [1.416, 5.235, 21.654], [9.915, 6.417, 17.041], [3.159, 7.998, 23.416], [8.412, 2.709, 21.462], [2.555, 5.328, 18.335], [-0.28, 10.131, 17.548], [5.058, 9.498, 17.595], [1.931, 8.454, 12.619], [1.212, 8.963, 14.933], [9.228, 0.478, 14.114], [1.349, 5.062, 14.712], [0.64, 2.836, 14.765], [3.482, 7.522, 12.392], [1.057, 0.281, 13.122], [2.735, -0.025, 11.077], [4.387, 3.926, 16.179], [3.035, 0.59, 17.263], [6.623, 6.489, 15.071], [0.322, 0.459, 15.988], [8.805, 6.446, 18.74], [3.352, 6.247, 13.761], [5.35, 7.62, 15.651], [3.382, 9.503, 15.597]]}, "run_times": ["melt and quench of 2 cells with the learned potential PET-MAD, 64 runs (162 atoms): 1,924 to 5,153 s each on 4 vCPUs (AMD EPYC, Intel Xeon).", "r²SCAN relaxation, 127 runs (162 atoms): 104 to 951 s each on 16 vCPUs (AMD EPYC, Intel Xeon).", "HSE06 single point, 4 runs (162 atoms): 453 to 1,264 s each on 16 vCPUs (AMD EPYC, Intel Xeon)."]}